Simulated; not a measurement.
{"formula": "Ca6GaSb2", "space_group": "P-62m", "property": "magnetic ordering temperature, exchange couplings and magnons", "method": {"name": "r²SCAN linear response, with a classical Monte Carlo", "program": "The DFT code and UppASD 6.0.2"}, "notes": ["The spins are turned slightly, with all the electrons free to relax, and the energy is mapped on E = −Σ J e·e over pairs of unit vectors, so a positive J favours parallel spins.", "The Curie–Weiss temperature is much rougher than an ordering temperature, and can have the wrong sign where couplings compete.", "A coupling's neighbours are the number of such pairs that an atom of its first site has, on average.", "An element's sites are numbered as they come in the structure.", "The values leave out spin–orbit coupling."], "caution": "Some of these results are doubtful; see the notes after them.", "values": {"curie_temperature_K": 69, "mean_field_temperature_K": 81, "curie_weiss_temperature_K": 74, "model_keeps_the_order": true, "magnon_bandwidth_meV": 508, "mean_spins_with_what_they_induce_μB": {"Ca1": 0.21, "Ca2": 0.13, "Ga": 0.04}, "chief_couplings": [{"pair": "Ca2–Ga", "distance_Å": 3.11, "neighbours": 2, "spins": "opposed", "J_meV": -0.8}, {"pair": "Ca1–Ga", "distance_Å": 3.34, "neighbours": 1, "spins": "opposed", "J_meV": -1.2}, {"pair": "Ca1–Ga", "distance_Å": 4.85, "neighbours": 1, "spins": "opposed", "J_meV": -0.97}, {"pair": "Ca2–Ca2", "distance_Å": 3.51, "neighbours": 2, "spins": "parallel", "J_meV": 0.09}, {"pair": "Ca1–Ca2", "distance_Å": 3.68, "neighbours": 2, "spins": "parallel", "J_meV": 2.31}, {"pair": "Ca1–Ca2", "distance_Å": 3.75, "neighbours": 4, "spins": "parallel", "J_meV": 0.66}, {"pair": "Ca1–Ca2", "distance_Å": 5.86, "neighbours": 2, "spins": "parallel", "J_meV": -0.72}, {"pair": "Ca1–Ca1", "distance_Å": 4.3, "neighbours": 4, "spins": "parallel", "J_meV": 1.65}]}, "structure": {"cell": {"a": 8.19, "c": 4.722}, "sites": [["Ca", "3f", 0.4077, 0, 0], ["Ca", "3g", 0.7527, 0, 0.5], ["Ga", "1a", 0, 0, 0], ["Sb", "2d", "1/3", "2/3", 0.5]], "relaxed_in": "r²SCAN+rVV10", "starting_structure": "a calculated one from the Alexandria database"}, "ground_state": {"method": "r²SCAN+rVV10", "program": "dft", "energy_above_hull_meV_per_atom": 22, "magnetic_order": "ferromagnetic", "kind_of_order_is_decided_in_this_method": false}, "notes_on_the_results": {"notes": ["No d or f shell in it has a moment of over 0.25 μB, so the model takes the atoms with the largest moments for its spins. Such moments needn't act as rigid spins, so its temperatures may be far off.", "In this calculation it is a metal.", "All of one atom's couplings add up to: Ca1 +26.1, Ca2 +14.9, Ga +9.41 meV. In such a sum each counts as positive where it favours this order. The model fades them out between 12 and 24 Å, and each sum is of the faded ones, though the chief couplings are given whole. Couplings that aren't listed change these sums markedly. In the model, parallel spins lie 2.9 meV per spin above this order, with the structure held.", "In the model this order is stable against every small turn, so no spiral, canting or other order lies lower. But the DFT code, with all the couplings that its k-mesh gives and none faded out, warned that the order is unstable. So it is doubtful that the order holds, though the model keeps it.", "Moments this small change their size as they turn, which the model leaves out, so the temperatures may be wrong by a factor of two or more. In a ferrimagnet the Curie–Weiss temperature describes only the susceptibility far above the transition, and says little about the transition itself.", "The magnons are from linear spin-wave theory without anisotropy, and the stiffness D of ħω = Dq² is 1070 meV Å², the geometric mean of three principal values that run from 490 to 1600. That is an exchange stiffness A of 1.6 pJ/m. But the long waves depend too much on distant couplings for that to be given as a value. The higher magnons would be broadened by the electrons' spin flips. The model holds these small moments at a fixed size, so its magnons may be far off.", "The response is on a k-mesh of 396 points, with a smearing of 0.1 eV.", "A metal's distant couplings converge slowly. In our test on 142 metals of up to 16 atoms, by the force theorem, a k-mesh 1.5 times as fine, with the couplings faded out by 36 Å, changed the mean-field temperature by a median 1%. It changed those stiffnesses and magnon speeds that we would give as values by a median 3%, and one in ten by over 14%, and it reversed the order's stability against small turns in 9 of the metals.", "The remaining notes are on the crystal's structure and ground state.", "DFT often gives a metal weak moments that the real one lacks, so this one's may not be real."]}, "run_times": {"this_property": ["r²SCAN single point (9 atoms, 96 k-points, spin-polarised, light settings): 22 s on 4 vCPUs (AMD EPYC).", "r²SCAN single point with exchange couplings (9 atoms, 396 k-points, spin-polarised): 51 min on 16 vCPUs (Intel Xeon).", "UppASD, classical Heisenberg Monte Carlo temperature scan with the model's ground state and spin waves (7 spins and 5,195 couplings per cell, supercells of some thousands of spins): 4.9 min on 4 vCPUs (Intel Xeon).", "Together these used 14 vCPU-hours."]}}